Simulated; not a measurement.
{"formula": "Sc2Pd2In", "space_group": "P4/mbm", "property": "orbital make-up of the electronic states", "method": {"name": "r²SCAN, with Löwdin's projections of the states", "program": "our DFT code", "known_error": "In our tests on 61 crystals, our DFT code and VASP agreed within 0.05 eV on a centre and 1 point on a share nine times in ten, but another choice of orbitals often changes a share by 10 to 60% of itself, and typically moves a centre by 0.1 eV, or by 0.3 for an early metal's d and 0.7 for a metal's p."}, "notes": ["Our DFT code projects the states on free atoms' orbitals, made orthogonal by Löwdin's method, and our own script averages over energy, so counts and shares are approximate.", "A shell's centre is the mean energy of the middle 80% of its filled states, over all its element's atoms, and its marks are the means around their 10% and 90% points. Its count includes its share of the bonds, so a formally empty shell has one too.", "Energies are from the Fermi level, and states are counted down to −12 eV, or −17 for Sc 3d, In 5s and In 5p. A shell may have gaps between its marks, so its centre is a mean and needn't be a level. Weight in a distant band can pull a mark far out, and the centre too.", "Densities of states are of both spins, and are converged to about 5%, except beside narrow peaks and in dips. Those at the Fermi level are averaged over about 0.1 eV, so beside a steep edge they take in its tail.", "The rest of the states lies in shells that aren't named, such as most elements' outer s, or in no orbital, as between the atoms. Most metals' empty p shells aren't projected on, so their neighbours' counts and shares take in part of that weight.", "The d shell of Sc is wide enough to take in part of the neighbours' states, so its weight in the filled states and at the Fermi level can be too high.", "These states are calculated without spin–orbit coupling, which would split In 5p."], "structure": {"cell": {"a": 7.518, "c": 3.359}, "sites": [["Sc", "4g", 0.17, 0.67, 0], ["Pd", "4h", 0.3704, 0.8704, 0.5], ["In", "2b", 0, 0, 0.5]], "relaxed_in": "r²SCAN", "starting_structure": "a calculated one from the Alexandria database"}, "values": {"filled_shells": {"Sc 3d": {"electrons_per_atom": 1.7, "centre_eV": -2.24, "lower_mark_eV": -4.7, "upper_mark_eV": -0.2}, "Pd 4d": {"electrons_per_atom": 9.3, "centre_eV": -3.57, "lower_mark_eV": -4.5, "upper_mark_eV": -2.4}, "In 5s": {"electrons_per_atom": 1.2, "centre_eV": -5.77, "lower_mark_eV": -7.6, "upper_mark_eV": -1.8}, "In 5p": {"electrons_per_atom": 2.5, "centre_eV": -2.49, "lower_mark_eV": -5.4, "upper_mark_eV": -0.4}}, "states_at_the_fermi_level_per_eV_per_atom": 0.43, "mean_states_per_eV_per_atom_in_ranges_from_the_fermi_level": {"−1.5 to 0 eV": 0.52, "−0.3 to 0 eV": 0.61, "0 to 0.3 eV": 0.62, "0 to 1.5 eV": 0.57}, "shares_at_the_fermi_level_percent": {"Sc 3d": 52, "In 5p": 21, "Pd 4d": 8, "In 5s": 1, "the rest": 18}, "states_at_the_fermi_level_per_eV_per_atom_of_its_element": {"Sc 3d": 0.56, "Pd 4d": 0.09, "In 5s": 0.029, "In 5p": 0.45}}, "ground_state": {"method": "r²SCAN", "program": "our DFT code", "energy_above_hull_meV_per_atom": 0, "magnetic_order": "none"}, "notes_on_the_results": {"notes": ["Within 1.5 eV of the Fermi level the density of states, per eV and atom and averaged over about 0.1 eV, is highest (1.08) at the upper end of that range. Within 1.5 eV of the Fermi level it is lowest (0.41) at the lower end of that range."]}, "run_times": {"this_property": ["Our DFT code, r²SCAN single point with density of states (10 atoms, 275 k-points, 1,620-point k-mesh for the density of states): 21 s on 16 vCPUs (AMD EPYC)."]}}